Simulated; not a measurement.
{"formula": "Sr2Sb", "space_group": "I4/mmm", "property": "surface energy and work function", "of": {"face": "(1 0 3)", "termination": "half a plane of Sr, with Sr at 0.13 Å and Sb at 1.55 Å beneath it as cut"}, "method": {"name": "r²SCAN+rVV10 on a slab", "program": "dft", "known_error": "In our r²SCAN tests, work functions were 0.2 eV too low on average and up to 0.7 (37 faces of 16 crystals), and five elements' mean surface energies within 21% of measurement; compounds' are untested."}, "notes": ["The surface stress is rough: in our test on one face of a metal, it went from 0.8 to 1.9 N/m with the mesh and the thickness.", "The cut leaves half of one plane on each side, and a face that ends in a whole plane can have very different values.", "The cut breaks 17.2 Sr–Sr (3.54 to 4.03 Å) and 13.7 Sr–Sb (3.46 to 3.62 Å) bonds per nm², for the two new faces together.", "The slab is bare and stoichiometric. A learned potential (PET-OMat) chose its cut and starting positions, from which r²SCAN+rVV10 relaxed it. A reconstruction may have been missed, and no other thickness was tried.", "The values leave out spin–orbit coupling."], "values": {"surface_energy_J_per_m2": 0.7, "work_function_eV": 2.41, "tensile_surface_stress_averaged_over_directions_N_per_m": 0.6, "outer_atoms_move_out_from_slab_middle_A": {"Sr": 0.54}}, "structure": {"cell": {"a": 5.008, "c": 17.744}, "sites": [["Sr", "4c", 0, 0.5, 0], ["Sr", "4e", 0, 0, 0.1779], ["Sb", "4e", 0, 0, 0.3652]], "relaxed_in": "r²SCAN+rVV10", "starting_structure": "a calculated one from the Materials Project", "slab": {"atoms": 48, "thickness_A": 15.3, "surface_cell": {"a": 5.01, "b": 23.25, "gamma": 90.0}}}, "ground_state": {"method": "r²SCAN+rVV10", "program": "dft", "energy_above_hull_meV_per_atom": 30, "magnetic_order": "none"}, "notes_on_the_results": {"notes": ["Another cut of this face gives 0.71 J/m², as the mean of its two sides."]}, "run_times": {"this_property": ["The learned potential PET-OMat, first guess at the structure, which DFT may not use (6 atoms): 8 s on 4 vCPUs (Intel Xeon).", "The learned potential PET-OMat, screening and relaxations of candidate slabs, 4 runs (at most 112 atoms): from 23 s (1 face) to 1.9 min (12 faces) on 16 vCPUs, summing to 3.9 min.", "r²SCAN+rVV10 relaxation in a fixed cell, 5 runs (cell with vacuum): from 12 s (12 atoms, 64 k-points, 4 steps) to 2.0 min (48 atoms, 16 k-points, 5 steps) on 16 vCPUs (AMD EPYC), summing to 6.6 min.", "r²SCAN+rVV10 single point, 6 runs: from 12 s (12 atoms, 121 k-points, cell with vacuum) to 2.2 min (24 atoms, 55 k-points, cell with vacuum) on 16 vCPUs (AMD EPYC), summing to 6.0 min.", "r²SCAN+rVV10 single point, 4 runs: from 39 s (6 atoms, 968 k-points) to 2.1 min (6 atoms, 924 k-points) on 4 vCPUs, summing to 5.2 min.", "Together these used 4.7 vCPU-hours.", "These runs were for 5 cuts of its faces together."]}}